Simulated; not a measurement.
{"formula": "Si2(CN2)N2", "space_group": "Aea2", "property": "point defect", "of": {"defect": "Ge on C's site"}, "method": {"name": "r²SCAN supercell at one k-point, searched from several starting structures in PBEsol, corrected for its size, and set against HSE06's band edges, with the energies of the states that are stable or nearly so from a larger supercell of 168 atoms", "program": "VASP 6.6.1, with our DFT code for the band edges and the permittivity, and pydefect 0.10.1 for the correction", "known_error": "This sort of defect wasn't checked systematically, but donors' levels deeper than 0.1 eV were 0.4 eV from measured ones on average, and anion vacancies' 0.6 eV, and localised holes were up to 0.8 eV too deep; formation energies were 0.5 eV off for Schottky and Frenkel pairs, nearly all in halides, and a like calculation of neutral oxygen vacancies was 0.8 eV off; those tests had no larger supercell."}, "notes": ["Charges from +2 to −4 were calculated, in a supercell of 84 atoms whose images lie 10.9 Å apart. There, at one mean-value k-point, away from Γ, VASP relaxed 28 defect structures with PBEsol, and then, with r²SCAN, the best at each charge that the defect held. A relaxation stops, often at its first step in the second functional, once it is predicted to gain under 4 meV more in the first or 8 meV in the second, and that gain is counted. One that runs out of steps may have up to 50 meV left. The size correction (after Kumagai and Oba) uses a static permittivity of 4.9 to 8.8 by axis.", "An electron that might trap itself beside it wasn't sought. Only the nearest neighbours are listed, so longer bonds may be left out. HSE06 often makes so wide a gap too narrow, by a few tenths of an eV or, in the widest, by over 2 eV, so levels may lie further from one edge or both than is given, and one just inside the true gap may be missed. The edges' error also passes into the formation energies of charged states, and of those with a shallow or localised carrier.", "The remaining notes are on the crystal's structure and ground state.", "The gap in r²SCAN is typically 20 to 30% too narrow, by our tests."], "caution": "Some of these results are doubtful; see the notes after them.", "values": {"host_band_gap_eV": 5.77, "stable_charges": [1, 0, -1, -2], "further_charges_may_be_stable": true, "transition_levels": [{"charges": "+1/0", "above_valence_band_eV": 0.81, "below_conduction_band_eV": 4.97, "kind": "hole localised at the defect"}, {"charges": "0/-1", "above_valence_band_eV": 2.79, "below_conduction_band_eV": 2.98}, {"charges": "-1/-2", "above_valence_band_eV": 4.12, "below_conduction_band_eV": 1.65}], "formation_energy_with_fermi_level_at_valence_band_top_eV": {"+1": 2.93, "0": 3.74, "-1": 6.53, "-2": 10.64}, "formation_energy_with_fermi_level_in_mid_gap_eV": 3.64, "growth_for_these_energies": {"chemical_potentials_from_elements_at_0_K_eV": {"Ge": -0.38, "C": 0.0}, "in_equilibrium_with": ["the phases into which the crystal would decompose, in its place", "elemental C", "solid Ge₃N₄ from the Materials Project"]}, "unpaired_electrons": {"+1": 1, "0": 0, "-1": 1, "-2": 0}, "capture_of_a_carrier": {"charge_before": 0, "captures": "electron", "zero_phonon_line_eV": 2.98, "relaxation_energy_eV": 1.64, "mean_phonon_energy_meV": 66, "huang_rhys_factor": 25.0, "classical_barrier_to_nonradiative_capture_eV": 0.28, "emission_peak_if_radiative_eV": 1.34, "emission_width_at_300_K_eV": 0.84}}, "structure": {"cell": {"a": 5.469, "b": 13.925, "c": 4.85}, "sites": [["Si", "8b", 0.0971, 0.2023, 0], ["C", "4a", 0, 0, 0.0489], ["N", "8b", 0.0286, 0.0856, 0.0551], ["N", "8b", 0.1257, 0.2281, 0.6543]], "relaxed_in": "r²SCAN", "starting_structure": "a calculated one from the Materials Project"}, "ground_state": {"method": "r²SCAN", "program": "our DFT code", "energy_above_hull_meV_per_atom": 85, "magnetic_order": "none"}, "notes_on_the_results": {"notes": ["Aligned by the mean electrostatic potential, HSE06's valence-band top lies 0.60 eV below r²SCAN's, and its conduction-band bottom 0.24 eV above r²SCAN's, whose gap is 4.93 eV with the supercell's settings. Unless it is said below, a deep level stays put while those edges move, so its depth changes by that edge's shift.", "With r²SCAN, VASP also relaxed the states that are stable or nearly so in a larger supercell, of 168 atoms whose images lie 13.9 Å apart, and corrected them likewise. That changed their energies by −0.09 eV at +1, −0.13 eV at +1 with the hole trapped, −0.06 eV at 0, +0.02 eV at −1, +0.03 eV at −2, −0.04 eV at −3 and −0.03 eV at −4. The results include those changes, while the structures, the relaxation that follows a capture and any other state's energy are the first cell's. Counting from the valence-band top, the first cell alone gave (+1/0) at 0.74 eV; (0/−1) at 2.71 eV; (−1/−2) at 4.11 eV; (−2/−4) at 5.50 eV. Not all of that is settled.", "At the level (+1/0) the hole is localised on a single N (one with 1 Ge and 1 Si neighbours). Its energy is taken from the orbital that it empties, in the distorted cell with that orbital filled, since r²SCAN would spread it out, and moves with the valence-band top from r²SCAN to HSE06.", "At a charge of 0, it has 2 N at 1.67 Å, where C had 2 N at 1.20 Å, and lies 0.4 Å off the site. At a charge of −1, with one unpaired electron and 94% of the atoms' spin on one Ge and two N, it has 2 N at 1.74 Å, where C had 2 N at 1.20 Å, and lies 0.7 Å off the site. At a charge of −2, it has 2 N at 1.73 Å, where C had 2 N at 1.20 Å, and lies 1.1 Å off the site. At a charge of −4, it has 2 N at 1.79 Å and 2 C at 2.13 Å, where C had 2 N at 1.20 Å, and lies 1.3 Å off the site, and 2 C atoms have moved 0.7 Å towards the defect's site. At a charge of +1 the defect has the localised hole. 50% of its orbital is on one N, with 35% in all on two more N nearby. The first N's bond to Ge, of 1.67 Å, lengthens by 0.07 Å, and its bond to Si, of 1.68 Å, lengthens by 0.04 Å. The angle between those two bonds opens from 133° to 149°. A bond forms between one Ge and one N, which close from 3.03 to 2.06 Å.", "By these energies the crystal can't form from N₂ at 1000 K and 1 bar (−1.03 eV for N), so, of the growths that its competing phases allow, the one that needs the least of that gas is taken, whether or not it is the best. These energies put the crystal 82 meV per atom above its competing phases of other formulas, so it is taken as level with them, which narrows the chemical potentials' range or fixes them.", "At a charge of 0 the defect can capture an electron from the conduction-band bottom, which frees 2.98 eV. The atoms then move, by 4.5 amu^½ Å in mass-weighted distance, and give 1.64 eV to phonons, so the emission peaks at 1.34 eV. Of that relaxation, 0.25 eV is the correction for the cell's size, mostly for the ions' polarisation beyond it. The motion and its forces are only those within the cell. By the forces that set off that motion, the phonons' mean energy is 66 meV, and so the Huang–Rhys factor is 25. That makes the band 0.77 eV wide at half its height in the cold, and 0.84 eV at 300 K. The two states' parabolas cross 0.28 eV up, which is the classical barrier to capture without light. Any error in HSE06's gap passes into these energies. Stiff modes rule the phonons' mean energy, so the Huang–Rhys factor is a lower bound. The electron is taken from its band's edge, though by this method it first traps itself in this crystal, by 1.38 eV, which would lower the zero-phonon line by as much. In our tests in GaN, this method's emission peaks were 0.15 to 0.9 eV too low.", "At a charge of −4, but for the move of the conduction-band bottom to HSE06's, electrons are bound hardly more deeply than in the perfect crystal, if at all, and may lie on the host. So that charge isn't counted. By this method a hole also traps itself in the perfect crystal, by 0.30 eV, so no more than the rest of its depth binds it to the defect. Whether a charge more negative than −2 is stable isn't known, since that turns on an energy that this method can't give.", "These numbers aren't settled, and are only for information. With the Fermi level at the valence-band top, the formation energy came out at 16.45 eV at a charge of −3 and 21.59 eV at −4. Counted from the valence-band top, the runs put the level (−2/−4) at 5.47 eV.", "With the Fermi level less than 0.45 eV below the conduction-band bottom its energy is below zero, so it would form until it had pushed the Fermi level back. No growth is in equilibrium with so unstable a crystal. Its own atoms' chemical potentials are on average 0.08 eV higher than those that are used, and one element's may be many times that, which would shift the formation energies, but not the levels. The supercell's shape and volume were held, and the strain around this Ge reaches its images, so the formation energies may be too high or too low.", "This defect has no settled list of stable charges in HSE06 or DD-RSH-CAM, so the functionals aren't compared on those, or on whether it has donor or acceptor levels. Of the levels that can be compared, (+1/0) differs most: r²SCAN and DD-RSH-CAM put it 14% and 18% of the way up their gaps, and differ by 4% of the gap. Levels that aren't settled in HSE06 or DD-RSH-CAM are left out of this comparison, and the functionals may differ more on those. These results aren't independent: each hybrid starts from r²SCAN's structures and spins and tries no other charge, and r²SCAN takes HSE06's band edges.", "Across a series of dopants on C's site in this crystal, r²SCAN, HSE06 and DD-RSH-CAM only partly agree on the trend of the levels that all three give as values. Among 9 dopants, 21 pairs of those levels have the same charges and lie at least 5% of the gap apart in some functional, and all three put 16 of these pairs in the same order. That leaves out any level that one of them doesn't settle, on which they may agree less. On whether a dopant can turn positive, negative, both or neither anywhere in the gap, they agree for 4 of the 6 whose stable charges all three give."]}, "run_times": {"this_property": ["Our DFT code, r²SCAN single point (14 atoms, 75 k-points): 8 s on 4 vCPUs (AMD EPYC).", "Our DFT code, HSE06 single point with band energies (14 atoms, 36 k-points, bands at 5 k-points): 26 s on 16 vCPUs (AMD EPYC).", "Our DFT code, r²SCAN single point with band energies (14 atoms, 144 k-points, bands at 4 k-points): 12 s on 4 vCPUs (AMD EPYC).", "Our DFT code, r²SCAN DFPT Γ-point phonons, permittivity and Born charges with their ground state (14 atoms, 75 k-points, further k-points of its own for the field's response): 12 s on 16 vCPUs (AMD EPYC).", "pydefect, finite-size charge corrections, 43 runs: 1 to 5 s each on 4 vCPUs (AMD EPYC), summing to 1.9 min.", "Its runs, timed or not, include those on the perfect crystal, and any on an element, but not those behind its hull of competing phases."]}}